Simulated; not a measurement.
{"material": "amorphous Hf₀.₈La₀.₂O₁.₉ on In₂AsP", "family": "amorphous insulators on silicon, germanium and other cubic channels", "design": {"channel": "In2AsP", "host": "Hf", "guest": "La", "share": 0.2, "nitrogen": 0}, "what": "one periodic stack of amorphous Hf₀.₈La₀.₂O₁.₉ and In₂AsP(001), with two interfaces", "formula": "Hf40In48La10As20O107P20", "method": "A stack is periodic, with two abrupt interfaces on In₂AsP(001), and has no native oxide, interlayer, hydrogen or fixed charge. Both of the channel's faces end in In. The insulator has just enough extra anions to take the electrons of the faces' cut bonds. The channel is an unstrained, ordered cell of eight atoms, and not a random alloy. The insulator was melted and quenched between the faces by the learned potential PET-MAD, with every mass set to 25 u, under restraints that keep the channel whole, its back bonds free of anions, the anions apart and the film unpolarised. Then r²SCAN relaxed it for up to about eight steps at one k-point, with the channel's inner planes held, and lined up the two sides by the potentials at their atoms. The insulator's edges are medians over 6 cells of the glass alone, which PET-MAD quenched and r²SCAN relaxed. They are from PBE0 with 1/ε∞ of exact exchange, in one snapshot of PET-MAD's zero-point and 300 K vibrations. The channel's edges are HSE06's at r²SCAN's lattice, with the valence edge raised as spin–orbit coupling raises r²SCAN's. The code is our DFT code, but for the channel's lattice and spin–orbit shift and the glass's ε∞, which are VASP's.", "check_against_measurements": {"summary": "This method failed its check, against internal photoemission from one group on 12 channels and photoemission from seven groups on silicon. Between channels, a change in the insulator's conduction edge over the channel's valence edge was 0.68 eV off (root mean square), where 0.5 was allowed and predicting no change gives 0.70. A change of insulator was 0.69 eV off for electrons, against 0.64, and 0.87 for holes, against 0.92. Without silica, both were about twice as far off as predicting no change. Against internal photoemission, the conduction edges of insulators other than silica lay 0.5 eV too low on silicon, on average, and 0.5 eV too high on germanium. Barriers for holes were 0.7 eV too high on average, and Al₂O₃'s and HfO₂'s on silicon 0.9 to 2.3 eV too high. Nine of the alloy channels weren't compared, SiGe among them. The channel's gap, which the barrier for electrons subtracts, is unchecked, as are the density, the permittivity and the bonds.", "properties": {}}, "caveats": ["The potential feels no long-range field, and it sets where the ions near the interface end up, and so the interface's dipole. Melting eight pairs again in r²SCAN moved their mean barriers by up to 0.7 eV, and the standard errors leave that out.", "A stack has a gap if r²SCAN gives it over 0.3 eV at its one k-point. The others are averaged in, and the mean is unsound if they are the majority.", "By our own rule, a cell is partly crystallised if its cations' strongest Bragg peak is over half a perfect crystal's. Glassy ones have 0.15 to 0.4 of it, and some lie between.", "The hybrid's gaps of these glasses can miss those of real films by about 2 eV either way. Silica's is 9.9 eV against a measured 8.9 (Afanas'ev and Stesmans, 2000)."], "this_stack": {"electron_barrier_ev": 2.993, "hole_barrier_ev": 2.482, "r2scan_gap_at_one_k_point_ev": 1.5}, "mean_of_all_stacks": {"electron_barrier_ev": 3.024, "hole_barrier_ev": 2.449, "percent_with_a_gap": 100.0}, "partly_crystallised": false, "strongest_bragg_peak_of_the_cations": 0.18, "mean_atom_of_the_channel_faces": {"bonds_to_insulator_anions": 2.25, "bonds_to_insulator_cations": 0.25, "bonds_along_the_face": 0.0, "share_with_under_four_bonds": 0.062}, "largest_force_left_ev_angstrom": 0.057, "quench_ps": 13.8, "structure_from_learned_potential": {"lattice_angstrom": [[12.012, 0.0, 0.0], [0.0, 12.012, 0.0], [0.0, 0.0, 32.417]], "sites_fractional": [["In", 0.0509, 0.0494, 0.4694], ["In", 0.2801, 0.2456, 0.4605], ["In", 0.0005, 0.4575, 0.4718], ["In", 0.2385, 0.7555, 0.4561], ["In", 0.5109, 0.0245, 0.4716], ["In", 0.7443, 0.2671, 0.4662], ["In", 0.4868, 0.4846, 0.458], ["In", 0.7201, 0.7167, 0.4538], ["P", 0.1343, 0.3652, 0.4199], ["As", 0.3846, 0.109, 0.4133], ["P", 0.1216, 0.8906, 0.4176], ["As", 0.3732, 0.628, 0.4157], ["P", 0.6237, 0.3689, 0.4128], ["As", 0.8848, 0.1334, 0.4231], ["P", 0.6213, 0.8779, 0.4195], ["As", 0.8925, 0.612, 0.4223], ["In", 0.0051, 0.2502, 0.3714], ["In", 0.2448, 0.9972, 0.3681], ["In", 0.003, 0.7492, 0.372], ["In", 0.2416, 0.4976, 0.3707], ["In", 0.5057, 0.246, 0.3687], ["In", 0.7526, 0.002, 0.3743], ["In", 0.5083, 0.7551, 0.37], ["In", 0.7497, 0.5002, 0.3719], ["P", 0.125, 0.125, 0.3242], ["As", 0.375, 0.375, 0.3242], ["P", 0.125, 0.625, 0.3242], ["As", 0.375, 0.875, 0.3242], ["P", 0.625, 0.125, 0.3242], ["As", 0.875, 0.375, 0.3242], ["P", 0.625, 0.625, 0.3242], ["As", 0.875, 0.875, 0.3242], ["In", 0.004, 0.0, 0.2779], ["In", 0.246, 0.25, 0.2779], ["In", 0.004, 0.5, 0.2779], ["In", 0.246, 0.75, 0.2779], ["In", 0.504, 0.0, 0.2779], ["In", 0.746, 0.25, 0.2779], ["In", 0.504, 0.5, 0.2779], ["In", 0.746, 0.75, 0.2779], ["P", 0.125, 0.375, 0.2316], ["As", 0.375, 0.125, 0.2316], ["P", 0.125, 0.875, 0.2316], ["As", 0.375, 0.625, 0.2316], ["P", 0.625, 0.375, 0.2316], ["As", 0.875, 0.125, 0.2316], ["P", 0.625, 0.875, 0.2316], ["As", 0.875, 0.625, 0.2316], ["In", 0.004, 0.25, 0.1853], ["In", 0.246, 0.0, 0.1853], ["In", 0.004, 0.75, 0.1853], ["In", 0.246, 0.5, 0.1853], ["In", 0.504, 0.25, 0.1853], ["In", 0.746, 0.0, 0.1853], ["In", 0.504, 0.75, 0.1853], ["In", 0.746, 0.5, 0.1853], ["P", 0.125, 0.125, 0.1389], ["As", 0.375, 0.375, 0.1389], ["P", 0.125, 0.625, 0.1389], ["As", 0.375, 0.875, 0.1389], ["P", 0.625, 0.125, 0.1389], ["As", 0.875, 0.375, 0.1389], ["P", 0.625, 0.625, 0.1389], ["As", 0.875, 0.875, 0.1389], ["In", 0.9965, 0.0145, 0.0907], ["In", 0.2456, 0.2481, 0.0918], ["In", 0.9984, 0.5068, 0.0939], ["In", 0.2499, 0.7496, 0.0917], ["In", 0.4952, 0.0082, 0.0907], ["In", 0.749, 0.2464, 0.0931], ["In", 0.5017, 0.5055, 0.092], ["In", 0.7338, 0.7589, 0.0923], ["P", 0.122, 0.3807, 0.0492], ["As", 0.3677, 0.1302, 0.0393], ["P", 0.1305, 0.8891, 0.05], ["As", 0.3918, 0.6427, 0.0411], ["P", 0.6145, 0.3624, 0.0495], ["As", 0.8798, 0.1481, 0.0383], ["P", 0.6133, 0.8841, 0.0428], ["As", 0.8629, 0.6301, 0.0491], ["In", 0.9957, 0.3064, 0.9923], ["In", 0.2454, 0.9864, 0.9951], ["In", 0.9971, 0.7686, 0.0115], ["In", 0.2386, 0.5185, 0.01], ["In", 0.5102, 0.2475, 0.9937], ["In", 0.7446, 0.0074, 0.001], ["In", 0.4861, 0.7955, 0.9861], ["In", 0.7508, 0.4757, 0.0105], ["O", 0.9953, 0.9393, 0.6012], ["O", 0.8615, 0.4137, 0.8723], ["O", 0.0076, 0.7609, 0.9455], ["Hf", 0.1183, 0.6354, 0.9348], ["O", 0.1322, 0.7385, 0.6091], ["O", 0.7236, 0.3772, 0.8021], ["O", 0.8442, 0.8989, 0.7862], ["O", 0.9803, 0.258, 0.5854], ["Hf", 0.9179, 0.8684, 0.5537], ["O", 0.7385, 0.2571, 0.7406], ["O", 0.605, 0.3503, 0.6802], ["O", 0.9648, 0.898, 0.7069], ["O", 0.8253, 0.5049, 0.5571], ["O", 0.599, 0.7231, 0.8308], ["La", 0.0852, 0.7204, 0.7539], ["O", 0.0714, 0.5494, 0.7068], ["Hf", 0.34, 0.9961, 0.9034], ["Hf", 0.6678, 0.5311, 0.5294], ["O", 0.4944, 0.2734, 0.7614], ["Hf", 0.6597, 0.0819, 0.9091], ["O", 0.8047, 0.539, 0.6484], ["O", 0.1305, 0.0173, 0.7646], ["Hf", 0.0427, 0.0691, 0.7188], ["Hf", 0.8949, 0.5513, 0.701], ["Hf", 0.0466, 0.8375, 0.6501], ["O", 0.2171, 0.7217, 0.8983], ["O", 0.4347, 0.503, 0.8761], ["O", 0.3169, 0.6449, 0.6599], ["La", 0.1539, 0.3678, 0.5841], ["O", 0.1845, 0.1395, 0.5028], ["O", 0.4246, 0.1472, 0.5147], ["O", 0.568, 0.1932, 0.5754], ["O", 0.343, 0.1583, 0.8954], ["O", 0.7931, 0.6821, 0.9305], ["Hf", 0.9162, 0.8318, 0.8358], ["Hf", 0.621, 0.3815, 0.7453], ["O", 0.1906, 0.0191, 0.9356], ["Hf", 0.5869, 0.7242, 0.6917], ["O", 0.6304, 0.1284, 0.6604], ["O", 0.6424, 0.5634, 0.4679], ["Hf", 0.8122, 0.8358, 0.7279], ["O", 0.68, 0.4758, 0.9514], ["Hf", 0.1761, 0.2691, 0.8109], ["O", 0.6827, 0.5511, 0.8784], ["O", 0.952, 0.697, 0.6565], ["O", 0.7705, 0.9394, 0.5429], ["O", 0.549, 0.5103, 0.7759], ["O", 0.8854, 0.3459, 0.496], ["O", 0.9568, 0.9217, 0.8867], ["O", 0.9676, 0.7065, 0.55], ["O", 0.6357, 0.582, 0.5878], ["Hf", 0.1078, 0.3447, 0.706], ["O", 0.092, 0.4904, 0.5247], ["O", 0.8775, 0.8907, 0.9894], ["O", 0.6457, 0.1303, 0.4869], ["La", 0.7385, 0.5826, 0.7984], ["O", 0.8879, 0.4319, 0.9706], ["O", 0.3323, 0.2861, 0.5664], ["O", 0.662, 0.1302, 0.8427], ["O", 0.3679, 0.7094, 0.8155], ["La", 0.749, 0.0795, 0.7793], ["O", 0.7954, 0.7738, 0.5923], ["O", 0.7257, 0.8114, 0.6726], ["O", 0.1297, 0.1676, 0.8533], ["La", 0.466, 0.1841, 0.8393], ["Hf", 0.8773, 0.6228, 0.5988], ["O", 0.8689, 0.211, 0.8164], ["O", 0.6119, 0.9578, 0.603], ["O", 0.1087, 0.0082, 0.6631], ["Hf", 0.4831, 0.3169, 0.5403], ["Hf", 0.8847, 0.3202, 0.7695], ["O", 0.2398, 0.5495, 0.5896], ["O", 0.2174, 0.7127, 0.5142], ["O", 0.8866, 0.6838, 0.7406], ["Hf", 0.517, 0.2295, 0.6352], ["O", 0.3063, 0.1524, 0.7895], ["Hf", 0.7107, 0.9829, 0.6541], ["Hf", 0.2742, 0.0845, 0.659], ["O", 0.0867, 0.2553, 0.9428], ["O", 0.7041, 0.7089, 0.5184], ["O", 0.5141, 0.3865, 0.6051], ["La", 0.2512, 0.3326, 0.9088], ["Hf", 0.8374, 0.323, 0.5581], ["Hf", 0.329, 0.7895, 0.6909], ["O", 0.5082, 0.0226, 0.8906], ["O", 0.028, 0.5416, 0.6057], ["O", 0.1249, 0.6463, 0.997], ["O", 0.1851, 0.187, 0.7043], ["O", 0.1812, 0.1413, 0.604], ["O", 0.9087, 0.667, 0.8319], ["Hf", 0.2261, 0.767, 0.8418], ["Hf", 0.2934, 0.983, 0.774], ["La", 0.3784, 0.5051, 0.8103], ["O", 0.2528, 0.3608, 0.7468], ["Hf", 0.8635, 0.8388, 0.93], ["O", 0.7302, 0.9849, 0.7166], ["O", 0.487, 0.8286, 0.6618], ["Hf", 0.653, 0.7134, 0.8896], ["La", 0.8071, 0.2404, 0.6736], ["Hf", 0.3501, 0.2293, 0.7342], ["Hf", 0.0133, 0.1129, 0.6175], ["Hf", 0.8282, 0.5166, 0.919], ["O", 0.5592, 0.5833, 0.6641], ["Hf", 0.5, 0.7827, 0.7868], ["O", 0.6592, 0.7563, 0.7496], ["O", 0.5637, 0.9393, 0.5248], ["O", 0.1559, 0.7558, 0.6875], ["O", 0.8469, 0.0646, 0.6384], ["O", 0.1201, 0.3961, 0.8474], ["Hf", 0.763, 0.2813, 0.8572], ["La", 0.4305, 0.593, 0.598], ["Hf", 0.1512, 0.5966, 0.6497], ["O", 0.4485, 0.356, 0.9491], ["La", 0.0237, 0.1075, 0.903], ["O", 0.3043, 0.9165, 0.6477], ["Hf", 0.6647, 0.0782, 0.5453], ["O", 0.0558, 0.2875, 0.7664], ["O", 0.1704, 0.4169, 0.6549], ["O", 0.4933, 0.7733, 0.5791], ["O", 0.3279, 0.9559, 0.5597], ["O", 0.8008, 0.1668, 0.5477], ["Hf", 0.017, 0.5235, 0.8392], ["O", 0.4974, 0.4949, 0.5306], ["O", 0.7528, 0.3377, 0.6129], ["O", 0.67, 0.3579, 0.5245], ["O", 0.0091, 0.206, 0.6682], ["O", 0.4615, 0.9402, 0.7878], ["O", 0.5436, 0.7285, 0.9329], ["O", 0.6211, 0.1382, 0.9654], ["O", 0.9052, 0.1381, 0.7382], ["O", 0.7297, 0.9535, 0.9367], ["O", 0.3253, 0.329, 0.8361], ["O", 0.4073, 0.0914, 0.6165], ["O", 0.9303, 0.4746, 0.7896], ["Hf", 0.652, 0.4648, 0.6348], ["O", 0.7729, 0.8237, 0.8719], ["O", 0.6009, 0.3081, 0.8806], ["O", 0.2146, 0.4958, 0.9462], ["Hf", 0.4344, 0.9187, 0.6044], ["O", 0.451, 0.7243, 0.7301], ["O", 0.8075, 0.173, 0.9026], ["Hf", 0.1246, 0.6381, 0.5545], ["O", 0.2876, 0.9277, 0.8481], ["O", 0.004, 0.9403, 0.5122], ["Hf", 0.6508, 0.8173, 0.5596], ["O", 0.3765, 0.9118, 0.9598], ["O", 0.7505, 0.498, 0.7299], ["O", 0.3805, 0.2325, 0.6724], ["O", 0.1491, 0.6155, 0.8163], ["Hf", 0.2966, 0.1145, 0.5518], ["O", 0.3418, 0.048, 0.7183], ["O", 0.2652, 0.8296, 0.7498], ["O", 0.9339, 0.3813, 0.7079], ["O", 0.998, 0.56, 0.9021], ["O", 0.0799, 0.8249, 0.8176], ["Hf", 0.5501, 0.4407, 0.9109], ["O", 0.4026, 0.3497, 0.484]]}, "structure_after_r2scan": {"lattice_angstrom": [[12.012, 0.0, 0.0], [0.0, 12.012, 0.0], [0.0, 0.0, 32.417]], "sites_fractional": [["In", 0.0418, 0.0396, 0.4694], ["In", 0.2731, 0.2357, 0.4624], ["In", 0.9929, 0.4511, 0.4731], ["In", 0.2328, 0.7515, 0.4574], ["In", 0.5007, 0.0174, 0.4714], ["In", 0.7342, 0.2608, 0.4681], ["In", 0.4783, 0.4797, 0.459], ["In", 0.7127, 0.711, 0.455], ["P", 0.1305, 0.3616, 0.4211], ["As", 0.3787, 0.1057, 0.413], ["P", 0.1181, 0.8862, 0.4174], ["As", 0.3688, 0.6265, 0.4164], ["P", 0.6182, 0.3657, 0.4137], ["As", 0.8788, 0.1305, 0.4239], ["P", 0.618, 0.8739, 0.4197], ["As", 0.887, 0.6085, 0.4236], ["In", 0.0018, 0.2469, 0.3724], ["In", 0.241, 0.9937, 0.368], ["In", 0.9985, 0.7447, 0.3726], ["In", 0.2388, 0.4945, 0.3716], ["In", 0.5021, 0.2428, 0.3692], ["In", 0.7501, 0.9993, 0.3748], ["In", 0.5052, 0.752, 0.3704], ["In", 0.7459, 0.4963, 0.3729], ["P", 0.125, 0.125, 0.3242], ["As", 0.375, 0.375, 0.3242], ["P", 0.125, 0.625, 0.3242], ["As", 0.375, 0.875, 0.3242], ["P", 0.625, 0.125, 0.3242], ["As", 0.875, 0.375, 0.3242], ["P", 0.625, 0.625, 0.3242], ["As", 0.875, 0.875, 0.3242], ["In", 0.004, 0.0, 0.2779], ["In", 0.246, 0.25, 0.2779], ["In", 0.004, 0.5, 0.2779], ["In", 0.246, 0.75, 0.2779], ["In", 0.504, 0.0, 0.2779], ["In", 0.746, 0.25, 0.2779], ["In", 0.504, 0.5, 0.2779], ["In", 0.746, 0.75, 0.2779], ["P", 0.125, 0.375, 0.2316], ["As", 0.375, 0.125, 0.2316], ["P", 0.125, 0.875, 0.2316], ["As", 0.375, 0.625, 0.2316], ["P", 0.625, 0.375, 0.2316], ["As", 0.875, 0.125, 0.2316], ["P", 0.625, 0.875, 0.2316], ["As", 0.875, 0.625, 0.2316], ["In", 0.004, 0.25, 0.1853], ["In", 0.246, 0.0, 0.1853], ["In", 0.004, 0.75, 0.1853], ["In", 0.246, 0.5, 0.1853], ["In", 0.504, 0.25, 0.1853], ["In", 0.746, 0.0, 0.1853], ["In", 0.504, 0.75, 0.1853], ["In", 0.746, 0.5, 0.1853], ["P", 0.125, 0.125, 0.1389], ["As", 0.375, 0.375, 0.1389], ["P", 0.125, 0.625, 0.1389], ["As", 0.375, 0.875, 0.1389], ["P", 0.625, 0.125, 0.1389], ["As", 0.875, 0.375, 0.1389], ["P", 0.625, 0.625, 0.1389], ["As", 0.875, 0.875, 0.1389], ["In", 0.9953, 0.0156, 0.0907], ["In", 0.2448, 0.2489, 0.0918], ["In", 0.9971, 0.508, 0.0938], ["In", 0.2505, 0.7484, 0.0912], ["In", 0.4929, 0.0099, 0.0906], ["In", 0.7484, 0.2466, 0.0929], ["In", 0.5004, 0.5068, 0.092], ["In", 0.7333, 0.7592, 0.0921], ["P", 0.1225, 0.3829, 0.0494], ["As", 0.3633, 0.1296, 0.039], ["P", 0.1293, 0.8891, 0.0507], ["As", 0.3932, 0.6439, 0.0403], ["P", 0.6113, 0.3619, 0.0502], ["As", 0.8812, 0.1504, 0.0382], ["P", 0.6111, 0.8855, 0.0434], ["As", 0.8608, 0.6291, 0.0487], ["In", 0.9966, 0.3101, 0.9924], ["In", 0.2401, 0.9856, 0.9944], ["In", 0.9953, 0.7691, 0.0123], ["In", 0.2381, 0.5207, 0.0092], ["In", 0.5059, 0.2483, 0.9945], ["In", 0.7428, 0.01, 0.0023], ["In", 0.4841, 0.7999, 0.9861], ["In", 0.748, 0.4742, 0.0108], ["O", 0.9867, 0.9308, 0.6001], ["O", 0.8576, 0.4128, 0.8726], ["O", 0.0018, 0.7603, 0.9466], ["Hf", 0.1139, 0.6371, 0.9351], ["O", 0.1243, 0.7296, 0.6104], ["O", 0.7138, 0.3725, 0.8031], ["O", 0.8341, 0.8942, 0.7871], ["O", 0.9699, 0.2482, 0.5853], ["Hf", 0.9063, 0.8591, 0.5538], ["O", 0.7304, 0.2511, 0.7418], ["O", 0.596, 0.3418, 0.6809], ["O", 0.9546, 0.8888, 0.7082], ["O", 0.8149, 0.4968, 0.5578], ["O", 0.5942, 0.72, 0.8317], ["La", 0.0675, 0.7211, 0.7545], ["O", 0.0587, 0.5482, 0.7082], ["Hf", 0.3346, 0.9948, 0.9029], ["Hf", 0.658, 0.5243, 0.5301], ["O", 0.488, 0.2616, 0.7618], ["Hf", 0.6546, 0.0825, 0.9103], ["O", 0.7953, 0.5294, 0.649], ["O", 0.1203, 0.0097, 0.7653], ["Hf", 0.0313, 0.0557, 0.7193], ["Hf", 0.8849, 0.5445, 0.7016], ["Hf", 0.0374, 0.8299, 0.6498], ["O", 0.21, 0.7245, 0.8982], ["O", 0.4304, 0.4993, 0.8772], ["O", 0.3052, 0.6363, 0.6628], ["La", 0.1447, 0.3589, 0.5862], ["O", 0.1746, 0.128, 0.5036], ["O", 0.412, 0.1378, 0.5144], ["O", 0.5564, 0.1845, 0.5755], ["O", 0.3381, 0.1564, 0.8957], ["O", 0.788, 0.6809, 0.9315], ["Hf", 0.9072, 0.8317, 0.8373], ["Hf", 0.6112, 0.3735, 0.7458], ["O", 0.1856, 0.0176, 0.9352], ["Hf", 0.5741, 0.7147, 0.6934], ["O", 0.6209, 0.1206, 0.66], ["O", 0.6338, 0.5589, 0.4688], ["Hf", 0.7979, 0.8303, 0.7292], ["O", 0.6758, 0.4746, 0.9525], ["Hf", 0.1712, 0.2709, 0.8106], ["O", 0.6786, 0.5484, 0.8793], ["O", 0.9415, 0.6905, 0.6564], ["O", 0.7595, 0.9341, 0.5459], ["O", 0.5386, 0.5022, 0.7761], ["O", 0.8765, 0.3407, 0.4966], ["O", 0.9483, 0.9229, 0.8884], ["O", 0.9586, 0.6977, 0.5516], ["O", 0.6255, 0.5731, 0.5888], ["Hf", 0.0978, 0.3309, 0.7068], ["O", 0.0827, 0.4793, 0.5267], ["O", 0.8728, 0.8902, 0.9913], ["O", 0.6339, 0.1238, 0.4868], ["La", 0.7293, 0.5775, 0.7987], ["O", 0.8849, 0.4324, 0.9711], ["O", 0.3222, 0.2775, 0.5668], ["O", 0.6575, 0.129, 0.8434], ["O", 0.3622, 0.7069, 0.8178], ["La", 0.7439, 0.077, 0.7802], ["O", 0.7843, 0.7652, 0.5932], ["O", 0.7114, 0.8045, 0.674], ["O", 0.1242, 0.1733, 0.8542], ["La", 0.4613, 0.1812, 0.8392], ["Hf", 0.8673, 0.6152, 0.5997], ["O", 0.8631, 0.2104, 0.817], ["O", 0.5979, 0.9481, 0.6042], ["O", 0.0979, 0.9992, 0.6631], ["Hf", 0.4733, 0.31, 0.5408], ["Hf", 0.8763, 0.3197, 0.7698], ["O", 0.2311, 0.5408, 0.591], ["O", 0.2027, 0.7031, 0.5143], ["O", 0.871, 0.6776, 0.7404], ["Hf", 0.5061, 0.2206, 0.6356], ["O", 0.2967, 0.1463, 0.7909], ["Hf", 0.7002, 0.9751, 0.6545], ["Hf", 0.264, 0.0751, 0.6605], ["O", 0.0837, 0.2549, 0.943], ["O", 0.6966, 0.703, 0.5194], ["O", 0.5042, 0.3781, 0.6058], ["La", 0.2468, 0.3318, 0.9082], ["Hf", 0.8285, 0.3152, 0.5587], ["Hf", 0.3168, 0.7814, 0.6935], ["O", 0.5032, 0.0213, 0.8915], ["O", 0.0188, 0.534, 0.607], ["O", 0.1258, 0.6497, 0.9973], ["O", 0.1744, 0.1756, 0.7058], ["O", 0.1717, 0.1334, 0.6048], ["O", 0.9003, 0.6673, 0.8325], ["Hf", 0.2169, 0.7652, 0.8412], ["Hf", 0.2832, 0.9768, 0.7767], ["La", 0.3698, 0.5045, 0.8113], ["O", 0.2452, 0.3493, 0.7477], ["Hf", 0.8569, 0.8384, 0.9318], ["O", 0.7212, 0.9813, 0.7169], ["O", 0.4735, 0.8151, 0.6626], ["Hf", 0.6482, 0.7111, 0.8904], ["La", 0.7982, 0.2313, 0.6745], ["Hf", 0.3429, 0.2181, 0.7351], ["Hf", 0.004, 0.1039, 0.6179], ["Hf", 0.8242, 0.5162, 0.9194], ["O", 0.5502, 0.5733, 0.6657], ["Hf", 0.4926, 0.7787, 0.7883], ["O", 0.6483, 0.7509, 0.7509], ["O", 0.5563, 0.9308, 0.5239], ["O", 0.1449, 0.752, 0.6887], ["O", 0.8379, 0.0544, 0.6391], ["O", 0.1194, 0.4013, 0.8463], ["Hf", 0.7571, 0.2807, 0.8576], ["La", 0.4205, 0.5851, 0.6004], ["Hf", 0.1405, 0.5888, 0.6518], ["O", 0.4422, 0.357, 0.9505], ["La", 0.016, 0.1084, 0.9027], ["O", 0.2932, 0.9078, 0.6497], ["Hf", 0.6532, 0.0707, 0.5451], ["O", 0.0466, 0.2893, 0.7679], ["O", 0.1586, 0.4096, 0.657], ["O", 0.4814, 0.7646, 0.5795], ["O", 0.317, 0.9461, 0.561], ["O", 0.7881, 0.1623, 0.5451], ["Hf", 0.0087, 0.5231, 0.8398], ["O", 0.4872, 0.4883, 0.5313], ["O", 0.7434, 0.3281, 0.6134], ["O", 0.6586, 0.3515, 0.5246], ["O", 0.0004, 0.1975, 0.6683], ["O", 0.4541, 0.9354, 0.7883], ["O", 0.539, 0.7298, 0.9333], ["O", 0.6169, 0.1397, 0.9665], ["O", 0.8996, 0.134, 0.7389], ["O", 0.7255, 0.9558, 0.9388], ["O", 0.3215, 0.3268, 0.8361], ["O", 0.3968, 0.0817, 0.6175], ["O", 0.9202, 0.4737, 0.7907], ["Hf", 0.6431, 0.4556, 0.6355], ["O", 0.7649, 0.8247, 0.8741], ["O", 0.5961, 0.3044, 0.883], ["O", 0.2078, 0.4961, 0.946], ["Hf", 0.4222, 0.9089, 0.6062], ["O", 0.4399, 0.7168, 0.7323], ["O", 0.8028, 0.1728, 0.9034], ["Hf", 0.1149, 0.6279, 0.5559], ["O", 0.28, 0.9279, 0.8468], ["O", 0.9868, 0.9279, 0.5101], ["Hf", 0.6394, 0.8101, 0.5607], ["O", 0.3725, 0.9135, 0.96], ["O", 0.742, 0.4878, 0.7307], ["O", 0.3708, 0.2224, 0.6733], ["O", 0.1395, 0.6177, 0.816], ["Hf", 0.2867, 0.1045, 0.5528], ["O", 0.3324, 0.0394, 0.7198], ["O", 0.2535, 0.822, 0.7529], ["O", 0.9248, 0.3737, 0.7081], ["O", 0.9929, 0.5615, 0.9025], ["O", 0.0693, 0.826, 0.8193], ["Hf", 0.5458, 0.4386, 0.9122], ["O", 0.3958, 0.342, 0.4841]]}, "definitions": "The barrier for holes is the channel's valence edge less the insulator's, and that for electrons is the insulator's conduction edge less the channel's. By our own rule, the glass's valence edge passes over one filled level for every 20 anions, which in oxides usually puts it 0.2 to 0.7 eV under the highest, and with nitrogen can put it further. Its conduction edge passes over up to as many empty levels that are spread over fewer than ten atoms.", "run_times": ["r²SCAN and HSE06 on the channel's crystal in our DFT code (8 atoms): 118 s on 16 vCPUs (AMD EPYC).", "melt, quench and vibrations of the glass with PET-MAD, 6 runs (87 atoms): 775 to 842 s each on 4 vCPUs (Intel Xeon).", "r²SCAN relaxation of the glass in our DFT code, 6 runs (87 atoms): 113 to 552 s each on 16 vCPUs (AMD EPYC, Intel Xeon).", "levels of the glass in our DFT code, once with HSE06 and twice with dielectric-dependent PBE0, 6 runs (87 atoms): 281 to 565 s each on 16 vCPUs (AMD EPYC).", "melt and quench of the insulator on the channel with PET-MAD, 10 runs (245 atoms): 1,143 to 1,489 s each on 16 vCPUs (AMD EPYC).", "r²SCAN relaxation of the stack in our DFT code, 10 runs (245 atoms): 342 to 859 s each on 16 vCPUs (AMD EPYC, Intel Xeon)."]}